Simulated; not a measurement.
{"formula": "TlIBr5", "space_group": "P-1", "property": "relaxed structure and formation energy", "method": {"name": "r²SCAN+rVV10", "program": "dft", "known_error": "On crystals of molecules or chains in our tests, it missed measured formation enthalpies by 0.07 eV per atom and volumes by 3% on average. Its competing phases and elements may have used any of our builds. Put on one zero, their energies agreed within 0.13 meV per atom in nine of ten, but about one magnetic run in fifty ended in another state."}, "notes": ["The values with spin–orbit coupling rest on a further run, with no atom moved. All the others leave it out.", "The hull is built from a list of measured and predicted phases of these elements, in the same method. Most of those were relaxed by a learned potential and then loosely by DFT, which in a few left the potential's cell as it was.", "Without spin–orbit coupling, which lowers free atoms of Tl, Pb, Bi and Po, the cohesive energy is too high.", "A label such as I1 counts that element's sites, in the structure's order.", "The formation energy is relative to hcp Tl, solid I₂ and solid Br₂.", "The gap of a halide in r²SCAN+rVV10 is typically 25 to 35% too narrow, by our tests.", "With spin–orbit coupling a gap in r²SCAN+rVV10 is usually too narrow, so it needn't be nearer the real one than the gap without."], "structure": {"cell": {"a": 6.295, "b": 7.837, "c": 12.285, "alpha": 103.01, "beta": 98.11, "gamma": 108.58}, "sites": [["Tl", "2i", 0.1398, 0.5502, 0.2124], ["I", "1a", 0, 0, 0], ["I", "1h", 0.5, 0.5, 0.5], ["Br", "2i", 0.1923, 0.3567, 0.9956], ["Br", "2i", 0.2363, 0.2483, 0.2972], ["Br", "2i", 0.2453, 0.7141, 0.4787], ["Br", "2i", 0.2724, 0.6225, 0.7901], ["Br", "2i", 0.4795, 0.8332, 0.2219]], "relaxed_in": "r²SCAN+rVV10", "before_relaxation": {"source": "a calculated one from the Alexandria database", "space_group": "P1", "cell": {"a": 7.455, "b": 7.697, "c": 12.739, "alpha": 81.19, "beta": 84.64, "gamma": 72.66}, "sites": [["Tl", "1a", 0, 0, 0], ["Tl", "1a", 0.3635, 0.6632, 0.4845], ["I", "1a", 0.6466, 0.3577, 0.7774], ["I", "1a", 0.6943, 0.3073, 0.2558], ["Br", "1a", 0.0141, 0.125, 0.771], ["Br", "1a", 0.0717, 0.5547, 0.4992], ["Br", "1a", 0.2826, 0.1007, 0.0307], ["Br", "1a", 0.3028, 0.5751, 0.7863], ["Br", "1a", 0.4429, 0.9396, 0.531], ["Br", "1a", 0.4863, 0.6693, 0.2703], ["Br", "1a", 0.6543, 0.348, 0.5527], ["Br", "1a", 0.6719, 0.3406, 0.9916], ["Br", "1a", 0.8652, 0.7396, 0.9832], ["Br", "1a", 0.8909, 0.9622, 0.2353]]}}, "values": {"formation_energy_eV_per_atom": -0.281, "energy_above_hull_meV_per_atom": 71, "cohesive_energy_eV_per_atom": 1.88, "band_gap_eV": 1.44, "gap_is_direct": false, "least_direct_gap_eV": 1.46, "density_g_per_cm3": 4.46, "volume_Å3_per_atom": 38.91, "magnetic_order": "none", "formation_energy_with_spin_orbit_eV_per_atom": -0.273, "band_gap_with_spin_orbit_eV": 1.31, "least_direct_gap_with_spin_orbit_eV": 1.41, "dimensions_of_bonding": 1, "is_polar": false, "nearest_neighbours_Å": {"Tl–Br": 2.51, "I–Br": 2.69}, "neighbours": {"Tl": "6 Br (2 at 2.51 and 4 at 2.87 to 3.43 Å, the nearest two 155° apart)", "I1": "2 Br at 2.69 Å (180° apart)", "I2": "4 Br (2 at 2.69 and 2 at 2.72 Å) [IBr₄ square]", "Br1": "1 I at 2.69 Å and 2 Tl at 2.87 and 3.43 Å", "Br2 and Br3": "1 I at 2.69 to 2.72 Å and 1 Tl at 2.98 to 3.12 Å (I–Br–Tl 89 to 92°)", "Br4 and Br5": "1 Tl at 2.51 Å"}, "lowest_mixture_of_other_formulas": [{"formula": "TlBr3", "space_group": "C2/m", "share_of_atoms": 0.571, "formation_energy_eV_per_atom": -0.577, "structure_is_by_analogy": true}, {"formula": "IBr3", "space_group": "P-1", "share_of_atoms": 0.286, "formation_energy_eV_per_atom": -0.043, "structure_is_by_analogy": true}, {"formula": "IBr", "space_group": "Cmcm", "share_of_atoms": 0.143, "formation_energy_eV_per_atom": -0.07, "structure_is_from": "the Materials Project"}], "energy_above_that_mixture_meV_per_atom": 71}, "notes_on_the_results": {"notes": ["DFT reaches this structure both by itself and after a learned potential has taken the relaxation's first steps. No distortion of lower symmetry was looked for, except any that an order of spins or orbitals brings, so the crystal may be unstable against one.", "The crystal's relaxation began in space group P1 with 14 atoms in the primitive cell, and ended within 0.03 Å of the higher symmetry of space group P-1.", "Through its 6 Br, Tl shares edges with 1 Tl and 1 I, and corners with 2 I. Through its 2 Br, I1 shares corners with 4 Tl. Through its 4 Br, I2 shares edges with 2 Tl.", "The strongest bonds, judged by their lengths, form chains, and the shortest contact between those is Br–Br at 3.34 Å.", "Another structure of this formula, one from Alexandria in space group P1, is level with the crystal, and has nearly the same volume.", "No moments survive from a start with parallel spins.", "The band gap is indirect, from the zone-boundary point k = (0, 0, 0.5) to Γ. At their nearest, the two edges' k-points lie 0.27 Å⁻¹ apart. The least direct gap lies at Γ. Here k is in the reciprocal axes of the conventional cell."]}, "run_times": {"relaxation_and_ground_state": ["The learned potential PET-MAD, first guess at the structure, which DFT may not use (14 atoms): 16 s on 4 vCPUs (AMD EPYC).", "r²SCAN+rVV10 single point, 2 runs (14 atoms, 18 k-points, spin-polarised): 7 s each on 16 vCPUs (AMD EPYC).", "r²SCAN+rVV10 single point (14 atoms, 18 k-points): 33 s on 4 vCPUs (Intel Xeon).", "r²SCAN+rVV10 relaxation, 7 runs (14 atoms): from 8 s (24 k-points, 2 steps) to 52 s (12 k-points, 15 steps) on 16 vCPUs, summing to 3.7 min.", "r²SCAN+rVV10 single point with band energies, 2 runs (14 atoms, 24 k-points): 17 s (bands at 29 k-points) and 76 s (bands at 110 k-points) on 16 vCPUs (Intel Xeon).", "r²SCAN+rVV10+SOC single point with band energies, 2 runs (14 atoms, 18 k-points): 13 s (bands at 13 k-points) and 36 s (with a search for the band edges over many further k-points) on 16 vCPUs.", "Together these used 1.7 vCPU-hours."]}}